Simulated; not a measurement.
{"formula": "La2MgIr4Sn3", "space_group": "P-4m2", "property": "Bader charges", "method": {"name": "r²SCAN, with Bader's analysis of the density", "program": "our DFT code", "known_error": "In our tests on over 100 crystals, our DFT code's and VASP's mean charges of an element differed by 0.01 e in the median, and by about 0.3 e at most, in perchlorates, where our DFT code's match a calculation with all the electrons."}, "notes": ["Sites are numbered by element in the order of the structure's list, and are given only where an element's atoms differ by 0.05 e or more.", "A Bader charge is not an oxidation state: in a salt it's usually smaller, and in an alloy it also counts how the atoms share the space.", "Our own script averages the atoms' charges, and gives any maximum of the density on a bond between two like atoms of a non-metal or metalloid to those atoms.", "Electrons between the atoms, as in an electride, count as an atom's unless the density has a maximum there.", "The values leave out spin–orbit coupling."], "values": {"mean_charges_e": {"La": 1.64, "Mg": 1.55, "Ir": -1.49, "Sn": 0.37}, "charges_of_unlike_sites_e": {"Ir1": -1.01, "Ir2": -1.02, "Ir3": -1.96, "Sn1": 0.19, "Sn2": 0.46}, "mean_basin_volumes_Å3": {"La": 22.0, "Mg": 6.0, "Ir": 26.7, "Sn": 19.5}}, "structure": {"cell": {"a": 4.376, "c": 11.255}, "sites": [["La", "2g", 0, 0.5, 0.2507], ["Mg", "1a", 0, 0, 0], ["Ir", "1c", 0.5, 0.5, 0.5], ["Ir", "1d", 0, 0, 0.5], ["Ir", "2g", 0, 0.5, 0.8611], ["Sn", "1b", 0.5, 0.5, 0], ["Sn", "2g", 0, 0.5, 0.6284]], "relaxed_in": "r²SCAN", "starting_structure": "a calculated one from the Alexandria database"}, "ground_state": {"method": "r²SCAN", "program": "our DFT code", "energy_above_hull_meV_per_atom": 37, "magnetic_order": "none"}, "run_times": {"this_property": ["Our DFT code, r²SCAN single point with Bader charges (10 atoms, 384 k-points): 39 s on 4 vCPUs (AMD EPYC)."]}}